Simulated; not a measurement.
{"formula": "BaAg4F12", "space_group": "Im-3m", "property": "electric field gradients and quadrupole couplings", "method": {"name": "r²SCAN", "program": "dft", "known_error": "In our tests on 74 crystals, 83 quadrupole couplings of various elements lay typically 10% from the measured ones, and within 25% four times in five, though small ones can be far off."}, "notes": ["The gradients are for atoms at rest. Vzz is the tensor's principal value of largest size."], "caution": "Some of these results are doubtful; see the notes after them.", "structure": {"cell": {"a": 8.399}, "sites": [["Ag", "8c", 0.25, 0.25, 0.25], ["Ba", "2a", 0, 0, 0], ["F", "24h", 0, 0.2365, 0.2365]], "relaxed_in": "r²SCAN", "starting_structure": "a calculated one from the Open Quantum Materials Database"}, "values": {"sites": {"Ag": {"Vzz_1e21_V_per_m2": 1.38, "asymmetry": 0.0, "Vzz_axis": "along ⟨111⟩"}, "Ba": {"Vzz_1e21_V_per_m2": 0.0}, "F": {"Vzz_1e21_V_per_m2": 21.5, "asymmetry": 0.12}}}, "ground_state": {"method": "r²SCAN", "program": "dft", "energy_above_hull_meV_per_atom": 32, "magnetic_order": "none"}, "notes_on_the_results": {"notes": ["Among the atoms of Ag, Vzz lies along 4 different directions.", "By Löwdin's projections, Ag's d orbitals hold 9.19 electrons, and dxy + dx²−y² − (dxz + dyz)/2 − dz² is +0.08, with z along the axis of Vzz. These counts move charge from anions to cations, so they compare only between sites with like neighbours, and to about 0.03 electron. A positive imbalance makes Vzz more positive, but uneven p orbitals, which aren't counted, often outweigh it.", "At F, a coarser mesh of k-points may change the gradient by up to a quarter, or by 0.04 × 10²¹ V/m² where it is small.", "The remaining notes are on the crystal's structure and ground state.", "By the formula's charges, there are holes on its Ag or its anions, which r²SCAN may spread too far. So the real crystal may have moments or a gap, as most other salts with such holes do in our calculations."]}, "run_times": {"this_property": ["r²SCAN single point with electric field gradients (17 atoms, 9×9×9 k-mesh): 7 s on 16 vCPUs (AMD EPYC).", "r²SCAN single point with electric field gradients (17 atoms, 7×7×7 k-mesh): 11 s on 4 vCPUs (AMD EPYC).", "r²SCAN single point (17 atoms, 9×9×9 k-mesh): 11 s on 16 vCPUs (AMD EPYC).", "Together these used 5.5 vCPU-minutes."]}}